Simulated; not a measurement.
{"formula": "LiMgScBr6", "space_group": "P-31c", "property": "orbital make-up of the electronic states", "method": {"name": "r²SCAN+rVV10, with Löwdin's projections of the states", "program": "our DFT code", "known_error": "In our tests on 61 crystals, our DFT code and VASP agreed within 0.05 eV on a centre and 1 point on a share nine times in ten, but another choice of orbitals often changes a share by 10 to 60% of itself, and typically moves a centre by 0.1 eV, or by 0.3 for an early metal's d and 0.7 for a metal's p."}, "notes": ["Our DFT code projects the states on free atoms' orbitals, made orthogonal by Löwdin's method, and our own script averages over energy, so counts and shares are approximate.", "A shell's centre is the mean energy of the middle 80% of its filled states, over all its element's atoms, and its marks are the means around their 10% and 90% points. Its count includes its share of the bonds, so a formally empty shell has one too.", "Energies are from the valence-band top, and states are counted down to −17 eV. A shell may have gaps between its marks, so its centre is a mean and needn't be a level. Weight in a distant band can pull a mark far out, and the centre too.", "The shares of the highest filled and the lowest empty state are means over any states that are degenerate with them. Those within 0.3 eV can differ, since a flatter band nearby can outweigh that state.", "The rest of the states lies in shells that aren't named, such as most elements' outer s, or in no orbital, as between the atoms. Most metals' empty p shells aren't projected on, so their neighbours' counts and shares take in part of that weight.", "The d shell of Sc is wide enough to take in part of the neighbours' states, so its weight in the filled states can be too high.", "These states are calculated without spin–orbit coupling, which would split Br 4p.", "The remaining notes are on the crystal's structure and ground state.", "The gap of a halide in r²SCAN+rVV10 is typically 25 to 35% too narrow, by our tests."], "structure": {"cell": {"a": 6.656, "c": 12.3}, "sites": [["Li", "2b", 0, 0, 0], ["Mg", "2c", "1/3", "2/3", 0.25], ["Sc", "2d", "2/3", "1/3", 0.25], ["Br", "12i", 0.0017, 0.3459, 0.6272]], "relaxed_in": "r²SCAN+rVV10", "starting_structure": "a calculated one from the Alexandria database"}, "values": {"filled_shells": {"Sc 3d": {"electrons_per_atom": 1.5, "centre_eV": null, "lower_mark_eV": null, "upper_mark_eV": -1.0}, "Br 4p": {"electrons_per_atom": 5.6, "centre_eV": -1.69, "lower_mark_eV": -3.2, "upper_mark_eV": -0.4}}, "shares_within_0.3_eV_of_the_valence_band_top_percent": {"Br 4p": 98, "Sc 3d": 1, "the rest": 1}, "shares_within_0.3_eV_of_the_conduction_band_bottom_percent": {"Sc 3d": 87, "Br 4p": 9, "the rest": 4}, "shares_of_the_highest_filled_state_percent": {"Br 4p": 100}, "shares_of_the_lowest_empty_state_percent": {"Sc 3d": 89, "Br 4p": 6, "the rest": 6}}, "ground_state": {"method": "r²SCAN+rVV10", "program": "our DFT code", "energy_above_hull_meV_per_atom": 23, "magnetic_order": "none"}, "notes_on_the_results": {"notes": ["Part of Sc 3d lies far down, among the s bands, which pull its lower mark down to −9.3 eV, and can pull its centre too, which comes out at −2.32 eV, so neither is given as a value."]}, "run_times": {"this_property": ["Our DFT code, r²SCAN+rVV10 single point with density of states (18 atoms, 75 k-points, 500-point k-mesh for the density of states): 45 s on 16 vCPUs (Intel Xeon)."]}}